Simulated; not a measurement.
{"formula": "LaPd4CuIn2", "space_group": "R-3m", "property": "optical response and colour of a metal", "method": {"name": "r²SCAN", "program": "dft", "known_error": "In our tests on 21 metals, its reflectance near 633 nm missed the measured one by 4 percentage points in the median, but by 19 to 28 in copper, TiN and AuAl₂, and in an earlier test by 38 in VN."}, "notes": ["The spectrum is that of independent particles, without local fields or spin–orbit coupling. The free electrons' damping isn't calculated, but taken as 0.1 eV. The transitions between bands are smeared by 0.1 eV, and their lifetimes, which would smooth peaks and dips, are left out.", "A reflectance is a flat surface's at normal incidence, and the colour is that of its mirror reflection in daylight. They and ε are means over polarisations. The film is free-standing and has that mean ε, and the sunlight is AM1.5G. The sphere is far smaller than the wavelength, and a value for a range is a mean over photon energy.", "r²SCAN misplaces the f levels of La, so the transitions from or to them are unreliable.", "The lowest plasmon is taken as the first energy at which ε₁ rises through zero with an ε₂ under 2, or under 5 if that zero is sharp. The strongest peak of energy loss can lie far higher. Over 8 eV ε₁ often grazes zero, so the plasmon can be many eV wide, and another zero could have counted. Its energy hasn't been tested against measurement."], "values": {"unscreened_plasma_energy_of_free_electrons_eV": 4.89, "least_unscreened_plasma_energy_over_polarisations_eV": 3.83, "polarisation_of_plasmon_and_onset": "across c", "lowest_plasmon_eV": 10.95, "interband_onset_eV": null, "reflectance_percent": {"450 nm": 47, "550 nm": 54, "633 nm": 60, "650 nm": 63}, "permittivity_at_633_nm": {"ε1": -6.9, "ε2": 10}, "interband_ε2": {"0.5 eV": 101, "0.75 eV": 56, "1 eV": 37, "1.25 eV": 27, "1.5 eV": 16, "2 eV": 10, "3 eV": 8.6, "5 eV": 5.3}, "plasmonic_quality_−ε1/ε2_at_633_nm": 0.68, "colour_CIELAB": {"L*": 79, "a*": 2, "b*": 7, "C*": 8}, "sunlight_absorbed_by_an_opaque_piece_percent": 32, "daylight_through_a_10_nm_film_percent": 38, "width_of_hyperbolic_range_eV": 0.0, "absorption_of_a_small_sphere_in_water_um2_per_um3": {"400 to 700 nm": 26, "700 to 1350 nm": 4.0}, "mean_interband_ε2_from_800_to_2500_nm": 42}, "structure": {"cell": {"a": 4.464, "c": 26.395}, "sites": [["La", "3a", 0, 0, 0], ["Pd", "6c", 0, 0, 0.1324], ["Pd", "6c", 0, 0, 0.4026], ["Cu", "3b", 0, 0, 0.5], ["In", "6c", 0, 0, 0.2359]], "relaxed_in": "r²SCAN", "starting_structure": "a calculated one from the Alexandria database"}, "ground_state": {"method": "r²SCAN", "program": "dft", "energy_above_hull_meV_per_atom": 74, "magnetic_order": "none"}, "notes_on_the_results": {"notes": ["The free electrons' plasma energy is 4.89 eV (5.3 across c and 3.8 along c). The plasmon is given for light polarised across c, where the crystal conducts best. That polarisation's ε₁ first rises through zero at 6.90 eV, but with an ε₂ of 3.2 that is too damped to count as a plasmon. With such a loss a zero counts only if its width is under a fifth of its energy, and this one's width is 3.35 eV. The lowest zero that is sharp, or has little loss, is the plasmon at 10.95 eV.", "For light polarised across c, the ε₂ of the transitions between bands is already over 1 at 0.3 eV, the lowest energy that is looked at, so no onset is given. A clear window, in which it stays under 1 just above the plasmon, is looked for only where the plasmon lies under 5 eV.", "The absorption of a small sphere of it in water has no strong, clear peak between 0.5 and 5 eV, but rises to 85 μm² per μm³ by 5 eV. The sphere's plasmon needs ε₁ near −3.5 and a small ε₂.", "From 5.37 eV to 6.90 eV, ε₁ is negative for one polarisation and positive for another, and that is the widest of several such stretches. But to count as hyperbolic it has to be larger in size than ε₂ in both, and no such range is 0.05 eV wide. Within that stretch it comes nearest at 5.76 eV, where ε is −1.1 + 4.3i across c and 1.2 + 4.0i along c."]}, "run_times": {"this_property": ["r²SCAN single point with independent-particle optics (8 atoms, 400 k-points, 143 bands, k·p interpolation between the k-points): 1.7 min on 4 vCPUs (AMD EPYC)."]}}